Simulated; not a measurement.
{"formula": "K3NaIrO6", "space_group": "R-3c", "property": "relaxed structure and formation energy", "method": {"name": "r²SCAN", "program": "dft", "known_error": "On oxides and halides in our tests, it missed measured formation enthalpies by 0.07 eV per atom and volumes by 1% on average. Its competing phases and elements may have used any of our builds. Put on one zero, their energies agreed within 0.13 meV per atom in nine of ten, but about one magnetic run in fifty ended in another state."}, "notes": ["A learned potential took the relaxation's first steps, and DFT finished it. No distortion of lower symmetry was looked for, except any that an order of spins or orbitals brings, so the crystal may be unstable against one.", "The values with spin–orbit coupling rest on a further run, with no atom moved and the spins started along c. All the others leave it out.", "The hull is built from a list of measured and predicted phases of these elements, in the same method. Most of those were relaxed by a learned potential and then loosely by DFT, which in a few left the potential's cell as it was.", "In our tests the cohesive energies of 22 transition metals missed by 0.4 eV per atom on average, and a compound carries its elements' errors in proportion.", "The formation energy is relative to bcc K, bcc Na, fcc Ir and O₂ molecules.", "Our list of phases has no other structure of this formula, so none was compared.", "Its gap is called direct or indirect in the zone of the magnetic cell, which is twice as large as the crystal's primitive cell and folds its bands.", "The magnetic orders were compared without spin–orbit coupling, which is strong on Ir, and can change which is lowest.", "r²SCAN can choose the wrong magnetic order, or give one to a crystal that really has none."], "caution": "Some of these results are doubtful; see the notes after them.", "structure": {"cell": {"a": 10.155, "c": 11.671}, "sites": [["K", "18e", 0.354, 0, 0.25], ["Na", "6a", 0, 0, 0.25], ["Ir", "6b", 0, 0, 0], ["O", "36f", 0.0169, 0.1579, 0.4066]], "relaxed_in": "r²SCAN", "before_relaxation": {"source": "a calculated one from the Open Quantum Materials Database", "space_group": "R-3c", "cell": {"a": 10.116, "c": 11.672}, "sites": [["K", "18e", 0.3549, 0, 0.25], ["Na", "6a", 0, 0, 0.25], ["Ir", "6b", 0, 0, 0], ["O", "36f", 0.0189, 0.1608, 0.4047]]}}, "values": {"formation_energy_eV_per_atom": -1.294, "energy_above_hull_meV_per_atom": 23, "cohesive_energy_eV_per_atom": 3.82, "band_gap_eV": 0.06, "gap_is_direct": false, "least_direct_gap_eV": 0.09, "density_g_per_cm3": 4.1, "volume_Å3_per_atom": 15.79, "magnetic_order": "antiferromagnetic", "kind_of_order_is_decided_in_this_method": false, "net_moment_μB_per_formula_unit": 0.0, "formation_energy_with_spin_orbit_eV_per_atom": -1.302, "band_gap_with_spin_orbit_eV": 0.0, "dimensions_of_bonding": 3, "is_polar": false, "nearest_neighbours_Å": {"Ir–O": 1.87, "Na–O": 2.38, "K–O": 2.71}, "neighbours": {"K": "8 O at 2.71 to 2.91 Å", "Na": "6 O at 2.38 Å", "Ir": "6 O at 1.87 Å [IrO₆ octahedron]", "O": "1 Ir at 1.87 Å, 1 Na at 2.38 Å and 4 K at 2.71 to 2.91 Å"}, "shortest_distances_of_other_pairs_Å": {"Na–Ir": 2.92, "K–Ir": 3.43, "K–Na": 3.6, "K–K": 3.82}, "lowest_mixture_of_other_formulas": [{"formula": "K3IrO5", "space_group": "C2/m", "share_of_atoms": 0.477, "formation_energy_eV_per_atom": -1.322, "structure_is_from": "our own calculations"}, {"formula": "Na4IrO5", "space_group": "P-1", "share_of_atoms": 0.227, "formation_energy_eV_per_atom": -1.471, "structure_is_by_analogy": true}, {"formula": "K5IrO6", "space_group": "C2/m", "share_of_atoms": 0.182, "formation_energy_eV_per_atom": -1.35, "structure_is_from": "Alexandria"}, {"formula": "KO2", "space_group": "P2_1/c", "share_of_atoms": 0.114, "formation_energy_eV_per_atom": -0.941, "structure_is_from": "the Materials Project"}], "energy_above_that_mixture_meV_per_atom": 23}, "notes_on_the_results": {"notes": ["Through its 6 O, Na shares faces with 2 Ir. Through its 6 O, Ir shares faces with 2 Na. That count leaves out K.", "The relaxed crystal is itself among the listed phases, one from OQMD.", "The magnetic order is undecided, since the lowest states are too close to rank with confidence.", "In its magnetic order, a distortion shifts atoms by up to 0.01 Å, which is averaged out in the structure that is given.", "With spin–orbit coupling it has no gap, as the valence and conduction bands touch.", "Without a U, the gap in r²SCAN of a compound with moments on an open d shell can be several times too narrow."]}, "run_times": {"relaxation_and_ground_state": ["The learned potential PET-MAD, first guess at the structure, which DFT may not use (22 atoms): 16 s on 4 vCPUs (AMD EPYC).", "r²SCAN single point, 4 runs (22 atoms): from 11 s (54 k-points, light settings) to 21 s (4×4×4 k-mesh, spin-polarised, light settings) on 4 vCPUs (AMD EPYC), summing to 67 s.", "r²SCAN single point, 11 runs (spin-polarised): from 7 s (22 atoms, 54 k-points, light settings) to 2.0 min (44 atoms, 250 k-points) on 16 vCPUs (AMD EPYC), summing to 4.8 min.", "r²SCAN relaxation, 2 runs (spin-polarised): 19 s (22 atoms, 128 k-points, 5 steps) and 48 s (44 atoms, 60 k-points, 4 steps) on 16 vCPUs (AMD EPYC).", "r²SCAN single point with band energies, 3 runs (44 atoms, spin-polarised): from 39 s (54 k-points, bands at 13 k-points) to 2.9 min (250 k-points, bands at 125 k-points) on 16 vCPUs (AMD EPYC), summing to 5.9 min.", "r²SCAN+SOC single point with band energies (44 atoms, 54 k-points, bands at 13 k-points): 4.7 min on 16 vCPUs (AMD EPYC).", "Together these used 4.5 vCPU-hours."]}}